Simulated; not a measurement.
{"formula": "Pd5AgTe", "space_group": "P4/mmm", "property": "orbital make-up of the electronic states", "method": {"name": "r²SCAN, with Löwdin's projections of the states", "program": "our DFT code", "known_error": "In our tests on 61 crystals, our DFT code and VASP agreed within 0.05 eV on a centre and 1 point on a share nine times in ten, but another choice of orbitals often changes a share by 10 to 60% of itself, and typically moves a centre by 0.1 eV, or by 0.3 for an early metal's d and 0.7 for a metal's p."}, "notes": ["Our DFT code projects the states on free atoms' orbitals, made orthogonal by Löwdin's method, and our own script averages over energy, so counts and shares are approximate.", "A shell's centre is the mean energy of the middle 80% of its filled states, over all its element's atoms, and its marks are the means around their 10% and 90% points. Its count includes its share of the bonds, so a formally empty shell has one too.", "Energies are from the Fermi level, and states are counted down to −12 eV, or −17 for Te 5s and Te 5p. A shell may have gaps between its marks, so its centre is a mean and needn't be a level. Weight in a distant band can pull a mark far out, and the centre too.", "Densities of states are of both spins, and are converged to about 5%, except beside narrow peaks and in dips. Those at the Fermi level are averaged over about 0.1 eV, so beside a steep edge they take in its tail.", "The rest of the states lies in shells that aren't named, such as most elements' outer s, or in no orbital, as between the atoms. Most metals' empty p shells aren't projected on, so their neighbours' counts and shares take in part of that weight.", "These states are calculated without spin–orbit coupling, which would split Te 5p."], "values": {"filled_shells": {"Pd 4d": {"electrons_per_atom": 9.4, "centre_eV": -2.51, "lower_mark_eV": -4.7, "upper_mark_eV": -0.9}, "Ag 4d": {"electrons_per_atom": 9.8, "centre_eV": -4.0, "lower_mark_eV": -4.9, "upper_mark_eV": -1.6}, "Te 5s": {"electrons_per_atom": 1.7, "centre_eV": -12.79, "lower_mark_eV": -13.4, "upper_mark_eV": -5.9}, "Te 5p": {"electrons_per_atom": 3.9, "centre_eV": -5.1, "lower_mark_eV": -6.5, "upper_mark_eV": -1.1}}, "states_at_the_fermi_level_per_eV_per_atom": 0.38, "mean_states_per_eV_per_atom_in_ranges_from_the_fermi_level": {"−1.5 to 0 eV": 1.38, "−0.3 to 0 eV": 0.48, "0 to 0.3 eV": 0.37, "0 to 1.5 eV": 0.33}, "shares_at_the_fermi_level_percent": {"Pd 4d": 52, "Te 5p": 18, "Ag 4d": 5, "Te 5s": 2, "the rest": 24}, "states_at_the_fermi_level_per_eV_per_atom_of_its_element": {"Pd 4d": 0.28, "Ag 4d": 0.12, "Te 5s": 0.048, "Te 5p": 0.47}}, "structure": {"cell": {"a": 4.027, "c": 7.407}, "sites": [["Pd", "1a", 0, 0, 0], ["Pd", "4i", 0, 0.5, 0.2669], ["Ag", "1c", 0.5, 0.5, 0], ["Te", "1b", 0, 0, 0.5]], "relaxed_in": "r²SCAN", "starting_structure": "a calculated one from the Alexandria database"}, "ground_state": {"method": "r²SCAN", "program": "our DFT code", "energy_above_hull_meV_per_atom": 3, "magnetic_order": "none"}, "notes_on_the_results": {"notes": ["Within 1.5 eV of the Fermi level the density of states, per eV and atom and averaged over about 0.1 eV, is highest (2.59) at −1.25 eV. Within 1.5 eV of the Fermi level it is lowest (0.29) at +0.85 eV."]}, "run_times": {"this_property": ["Our DFT code, r²SCAN single point with density of states (7 atoms, 405 k-points, 2,304-point k-mesh for the density of states): 34 s on 4 vCPUs (AMD EPYC)."]}}